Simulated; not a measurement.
{"formula": "LiY3Rh2", "space_group": "P-3m1", "property": "optical response and colour of a metal", "method": {"name": "r²SCAN", "program": "dft", "known_error": "In our tests on 21 metals, its reflectance near 633 nm missed the measured one by 4 percentage points in the median, but by 19 to 28 in copper, TiN and AuAl₂, and in an earlier test by 38 in VN."}, "notes": ["The spectrum is that of independent particles, without local fields or spin–orbit coupling. The free electrons' damping isn't calculated, but taken as 0.1 eV. The transitions between bands are smeared by 0.1 eV, and their lifetimes, which would smooth peaks and dips, are left out.", "A reflectance is a flat surface's at normal incidence, and the colour is that of its mirror reflection in daylight. They and ε are means over polarisations. The film is free-standing and has that mean ε, and the sunlight is AM1.5G. The sphere is far smaller than the wavelength, and a value for a range is a mean over photon energy. The dip is the lowest clear local minimum from 390 to 750 nm, and its place is only rough.", "The lowest plasmon is taken as the first energy at which ε₁ rises through zero with an ε₂ under 2, or under 5 if that zero is sharp. The strongest peak of energy loss can lie far higher. Over 8 eV ε₁ often grazes zero, so the plasmon can be many eV wide, and another zero could have counted. Its energy hasn't been tested against measurement."], "values": {"unscreened_plasma_energy_of_free_electrons_eV": 3.52, "polarisation_of_plasmon_and_onset": "none, as they are those of the mean ε", "lowest_plasmon_eV": 11.09, "interband_onset_eV": null, "reflectance_percent": {"450 nm": 37, "550 nm": 45, "633 nm": 54, "650 nm": 54}, "permittivity_at_633_nm": {"ε1": -3.6, "ε2": 14}, "dip_in_reflectance": {"wavelength_nm": 410, "reflectance_percent": 36}, "interband_ε2": {"0.5 eV": 47, "0.75 eV": 46, "1 eV": 33, "1.25 eV": 21, "1.5 eV": 17, "2 eV": 13, "3 eV": 8.9, "5 eV": 9.4}, "plasmonic_quality_−ε1/ε2_at_633_nm": 0.26, "colour_CIELAB": {"L*": 74, "a*": 4, "b*": 10, "C*": 11}, "sunlight_absorbed_by_an_opaque_piece_percent": 45, "daylight_through_a_10_nm_film_percent": 38, "width_of_hyperbolic_range_eV": 0.0, "absorption_of_a_small_sphere_in_water_um2_per_um3": {"400 to 700 nm": 22, "700 to 1350 nm": 7.0}, "mean_interband_ε2_from_800_to_2500_nm": 32}, "structure": {"cell": {"a": 4.868, "c": 12.195}, "sites": [["Li", "2d", "1/3", "2/3", 0.1714], ["Y", "2c", 0, 0, 0.2599], ["Y", "2d", "1/3", "2/3", 0.4234], ["Y", "2d", "1/3", "2/3", 0.9176], ["Rh", "1a", 0, 0, 0], ["Rh", "1b", 0, 0, 0.5], ["Rh", "2d", "1/3", "2/3", 0.6696]], "relaxed_in": "r²SCAN", "starting_structure": "a calculated one from the Alexandria database"}, "ground_state": {"method": "r²SCAN", "program": "dft", "energy_above_hull_meV_per_atom": 18, "magnetic_order": "none"}, "notes_on_the_results": {"notes": ["The mean ε₁ first rises through zero at 2.45 eV, but with an ε₂ of 9.3 that is too damped to count as a plasmon. The lowest zero that is sharp, or has little loss, is the plasmon at 11.09 eV.", "Up to 8 eV, the mean ε₂ of the transitions between bands has a local peak of 11 at 3.9 eV. It is already over 1 at 0.3 eV, the lowest energy that is looked at, so no onset is given. A clear window, in which it stays under 1 just above the plasmon, is looked for only where the plasmon lies under 5 eV.", "At 633 nm, depending on the polarisation, it reflects 55% across c and 51% along c, a contrast of 4 points.", "The absorption of a small sphere of it in water has no strong, clear peak between 0.5 and 5 eV, but rises to 52 μm² per μm³ by 5 eV. The sphere's plasmon needs ε₁ near −3.5 and a small ε₂.", "From 4.51 eV to 4.93 eV, ε₁ is negative for one polarisation and positive for another, and that is the widest of several such stretches. But to count as hyperbolic it has to be larger in size than ε₂ in both, and no such range is 0.05 eV wide. Within that stretch it comes nearest at 4.68 eV, where ε is 0.31 + 9.2i across c and −1.7 + 9.8i along c."]}, "run_times": {"this_property": ["r²SCAN single point with independent-particle optics (12 atoms, 243 k-points, 194 bands, k·p interpolation between the k-points): 55 s on 4 vCPUs (AMD EPYC)."]}}